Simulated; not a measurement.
{"formula": "Sr(BrO3)2", "space_group": "Cc", "property": "infrared spectrum", "method": {"name": "r²SCAN, from the harmonic vibrations at Γ and the Born charges", "program": "dft", "known_error": "In our tests of r²SCAN on 200 measured infrared and Raman lines of 41 crystals, half of the frequencies were within 1.6% and nine in ten within 7%, soft ones worst, but no intensity was compared with a measurement."}, "notes": ["By symmetry, the optical modes are 25A′ + 26A″, seen in both Raman and infrared spectra.", "Only a few kinds of bond are examined in naming a mode's motion, so it may also stretch others.", "The lines are at their harmonic, transverse frequencies. Stability away from Γ wasn't calculated. Intensities are areas, averaged over directions and for a mole of the formula as it's written. A relative one has the largest as 100. Brackets give the direction of the field that is absorbed. Only the main shares of the kinetic energy are given.", "The remaining notes are on the crystal's structure and ground state.", "The gap in r²SCAN is typically 20 to 30% too narrow, by our tests."], "caution": "Some of these results are doubtful; see the notes after them.", "structure": {"cell": {"a": 7.591, "b": 11.775, "c": 7.435, "beta": 120.22}, "sites": [["Sr", "4a", 0, 0.1243, 0], ["Br", "4a", 0.0321, 0.4371, 0.9703], ["Br", "4a", 0.0914, 0.1855, 0.5447], ["O", "4a", 0.0297, 0.0815, 0.3709], ["O", "4a", 0.148, 0.1139, 0.7583], ["O", "4a", 0.1669, 0.4684, 0.4272], ["O", "4a", 0.1986, 0.3335, 0.1037], ["O", "4a", 0.3176, 0.2255, 0.5869], ["O", "4a", 0.3896, 0.1243, 0.2404]], "relaxed_in": "r²SCAN", "starting_structure": "a calculated one from the Materials Project"}, "values": {"infrared_active_lines": 51, "strongest_line_cm-1": 773, "its_intensity_km_per_mol": 461, "total_intensity_km_per_mol": 3190, "highest_polar_longitudinal_frequency_cm-1": 874, "lines": [{"frequency_cm-1": 8, "symmetry": "A″ (∥ b)", "relative_intensity": 3, "raman_active": true, "kinetic_energy": "O 38%, Sr 36%, Br 26%"}, {"frequency_cm-1": 50, "symmetry": "A″ (∥ b)", "relative_intensity": 3, "raman_active": true, "kinetic_energy": "Br 50%, O 42%", "motion": "shifts BrO₃ groups"}, {"frequency_cm-1": 64, "symmetry": "A″ (∥ b)", "relative_intensity": 0, "raman_active": true, "kinetic_energy": "O 64%, Br 34%"}, {"frequency_cm-1": 66, "symmetry": "A′ (⊥ b)", "relative_intensity": 0, "raman_active": true, "kinetic_energy": "O 78%, Br 21%", "motion": "turns BrO₃ groups"}, {"frequency_cm-1": 75, "symmetry": "A′ (⊥ b)", "relative_intensity": 2, "raman_active": true, "kinetic_energy": "Br 43%, O 33%, Sr 23%", "motion": "shifts BrO₃ groups"}, {"frequency_cm-1": 83, "symmetry": "A′ (⊥ b)", "relative_intensity": 1, "raman_active": true, "kinetic_energy": "Br 49%, O 31%, Sr 21%", "motion": "shifts BrO₃ groups"}, {"frequency_cm-1": 90, "symmetry": "A″ (∥ b)", "relative_intensity": 5, "raman_active": true, "kinetic_energy": "Br 40%, O 34%, Sr 27%"}, {"frequency_cm-1": 91, "symmetry": "A′ (⊥ b)", "relative_intensity": 8, "raman_active": true, "kinetic_energy": "Sr 57%, Br 22%, O 21%"}, {"frequency_cm-1": 99, "symmetry": "A″ (∥ b)", "relative_intensity": 0, "raman_active": true, "kinetic_energy": "O 55%, Br 41%", "motion": "shifts BrO₃ groups"}, {"frequency_cm-1": 106, "symmetry": "A′ (⊥ b)", "relative_intensity": 1, "raman_active": true, "kinetic_energy": "O 67%, Br 28%", "motion": "shifts BrO₃ groups"}, {"frequency_cm-1": 114, "symmetry": "A″ (∥ b)", "relative_intensity": 1, "raman_active": true, "kinetic_energy": "Br 54%, O 33%", "motion": "shifts BrO₃ groups"}, {"frequency_cm-1": 121, "symmetry": "A′ (⊥ b)", "relative_intensity": 3, "raman_active": true, "kinetic_energy": "O 53%, Br 29%, Sr 18%"}, {"frequency_cm-1": 125, "symmetry": "A″ (∥ b)", "relative_intensity": 9, "raman_active": true, "kinetic_energy": "Br 39%, Sr 37%, O 24%"}, {"frequency_cm-1": 127, "symmetry": "A′ (⊥ b)", "relative_intensity": 1, "raman_active": true, "kinetic_energy": "O 79%", "motion": "turns BrO₃ groups"}, {"frequency_cm-1": 132, "symmetry": "A′ (⊥ b)", "relative_intensity": 0, "raman_active": true, "kinetic_energy": "O 64%, Br 29%", "motion": "turns BrO₃ groups"}, {"frequency_cm-1": 135, "symmetry": "A″ (∥ b)", "relative_intensity": 1, "raman_active": true, "kinetic_energy": "O 53%, Br 24%, Sr 23%"}, {"frequency_cm-1": 137, "symmetry": "A″ (∥ b)", "relative_intensity": 0, "raman_active": true, "kinetic_energy": "O 69%, Sr 27%", "motion": "turns BrO₃ groups"}, {"frequency_cm-1": 143, "symmetry": "A′ (⊥ b)", "relative_intensity": 5, "raman_active": true, "kinetic_energy": "O 43%, Sr 29%, Br 28%"}, {"frequency_cm-1": 148, "symmetry": "A″ (∥ b)", "relative_intensity": 0, "raman_active": true, "kinetic_energy": "Sr 38%, Br 33%, O 29%"}, {"frequency_cm-1": 150, "symmetry": "A′ (⊥ b)", "relative_intensity": 9, "raman_active": true, "kinetic_energy": "O 53%, Br 26%, Sr 21%"}, {"frequency_cm-1": 161, "symmetry": "A″ (∥ b)", "relative_intensity": 1, "raman_active": true, "kinetic_energy": "O 54%, Sr 43%"}, {"frequency_cm-1": 162, "symmetry": "A′ (⊥ b)", "relative_intensity": 6, "raman_active": true, "kinetic_energy": "O 65%, Br 23%", "motion": "turns BrO₃ groups"}, {"frequency_cm-1": 171, "symmetry": "A″ (∥ b)", "relative_intensity": 0, "raman_active": true, "kinetic_energy": "O 93%", "motion": "turns BrO₃ groups"}, {"frequency_cm-1": 180, "symmetry": "A″ (∥ b)", "relative_intensity": 1, "raman_active": true, "kinetic_energy": "O 95%", "motion": "turns BrO₃ groups"}, {"frequency_cm-1": 181, "symmetry": "A′ (⊥ b)", "relative_intensity": 18, "raman_active": true, "kinetic_energy": "O 71%, Sr 18%", "motion": "turns BrO₃ groups"}, {"frequency_cm-1": 191, "symmetry": "A″ (∥ b)", "relative_intensity": 6, "raman_active": true, "kinetic_energy": "O 82%", "motion": "turns BrO₃ groups"}, {"frequency_cm-1": 217, "symmetry": "A′ (⊥ b)", "relative_intensity": 18, "raman_active": true, "kinetic_energy": "O 69%, Sr 23%"}, {"frequency_cm-1": 349, "symmetry": "A″ (∥ b)", "relative_intensity": 5, "raman_active": true, "kinetic_energy": "O 86%", "motion": "bends BrO₃ groups"}, {"frequency_cm-1": 352, "symmetry": "A′ (⊥ b)", "relative_intensity": 9, "raman_active": true, "kinetic_energy": "O 88%", "motion": "bends BrO₃ groups"}, {"frequency_cm-1": 362, "symmetry": "A″ (∥ b)", "relative_intensity": 0, "raman_active": true, "kinetic_energy": "O 89%", "motion": "bends BrO₃ groups"}, {"frequency_cm-1": 364, "symmetry": "A′ (⊥ b)", "relative_intensity": 1, "raman_active": true, "kinetic_energy": "O 91%", "motion": "bends BrO₃ groups"}, {"frequency_cm-1": 375, "symmetry": "A′ (⊥ b)", "relative_intensity": 25, "raman_active": true, "kinetic_energy": "O 86%", "motion": "bends BrO₃ groups"}, {"frequency_cm-1": 380, "symmetry": "A″ (∥ b)", "relative_intensity": 3, "raman_active": true, "kinetic_energy": "O 85%", "motion": "bends BrO₃ groups"}, {"frequency_cm-1": 395, "symmetry": "A′ (⊥ b)", "relative_intensity": 5, "raman_active": true, "kinetic_energy": "O 91%", "motion": "bends BrO₃ groups"}, {"frequency_cm-1": 397, "symmetry": "A″ (∥ b)", "relative_intensity": 5, "raman_active": true, "kinetic_energy": "O 89%", "motion": "bends BrO₃ groups"}, {"frequency_cm-1": 430, "symmetry": "A′ (⊥ b)", "relative_intensity": 18, "raman_active": true, "kinetic_energy": "O 78%, Br 22%", "motion": "bends BrO₃ groups"}, {"frequency_cm-1": 443, "symmetry": "A″ (∥ b)", "relative_intensity": 10, "raman_active": true, "kinetic_energy": "O 77%, Br 23%", "motion": "bends BrO₃ groups"}, {"frequency_cm-1": 449, "symmetry": "A′ (⊥ b)", "relative_intensity": 7, "raman_active": true, "kinetic_energy": "O 79%, Br 21%", "motion": "bends BrO₃ groups"}, {"frequency_cm-1": 452, "symmetry": "A″ (∥ b)", "relative_intensity": 10, "raman_active": true, "kinetic_energy": "O 79%, Br 21%", "motion": "bends BrO₃ groups"}, {"frequency_cm-1": 750, "symmetry": "A′ (⊥ b)", "relative_intensity": 69, "raman_active": true, "kinetic_energy": "O 80%, Br 20%", "motion": "stretches Br–O antisymmetrically"}, {"frequency_cm-1": 763, "symmetry": "A″ (∥ b)", "relative_intensity": 40, "raman_active": true, "kinetic_energy": "O 83%, Br 17%", "motion": "stretches Br–O"}, {"frequency_cm-1": 773, "symmetry": "A′ (⊥ b)", "relative_intensity": 100, "raman_active": true, "kinetic_energy": "O 81%, Br 19%", "motion": "stretches Br–O antisymmetrically"}, {"frequency_cm-1": 789, "symmetry": "A″ (∥ b)", "relative_intensity": 62, "raman_active": true, "kinetic_energy": "O 82%, Br 18%", "motion": "stretches Br–O antisymmetrically"}, {"frequency_cm-1": 808, "symmetry": "A′ (⊥ b)", "relative_intensity": 23, "raman_active": true, "kinetic_energy": "O 83%, Br 17%", "motion": "stretches Br–O"}, {"frequency_cm-1": 809, "symmetry": "A″ (∥ b)", "relative_intensity": 21, "raman_active": true, "kinetic_energy": "O 81%, Br 19%", "motion": "stretches Br–O antisymmetrically"}, {"frequency_cm-1": 821, "symmetry": "A′ (⊥ b)", "relative_intensity": 97, "raman_active": true, "kinetic_energy": "O 81%, Br 19%", "motion": "stretches Br–O antisymmetrically"}, {"frequency_cm-1": 824, "symmetry": "A″ (∥ b)", "relative_intensity": 2, "raman_active": true, "kinetic_energy": "O 82%, Br 18%", "motion": "stretches Br–O antisymmetrically"}, {"frequency_cm-1": 838, "symmetry": "A′ (⊥ b)", "relative_intensity": 32, "raman_active": true, "kinetic_energy": "O 87%", "motion": "stretches Br–O"}, {"frequency_cm-1": 842, "symmetry": "A′ (⊥ b)", "relative_intensity": 13, "raman_active": true, "kinetic_energy": "O 91%", "motion": "stretches Br–O symmetrically"}, {"frequency_cm-1": 848, "symmetry": "A″ (∥ b)", "relative_intensity": 4, "raman_active": true, "kinetic_energy": "O 88%", "motion": "stretches Br–O"}, {"frequency_cm-1": 850, "symmetry": "A″ (∥ b)", "relative_intensity": 27, "raman_active": true, "kinetic_energy": "O 87%", "motion": "stretches Br–O"}]}, "ground_state": {"method": "r²SCAN", "program": "dft", "energy_above_hull_meV_per_atom": 98, "magnetic_order": "none"}, "notes_on_the_results": {"notes": ["The second strongest line, at 821 cm⁻¹, is 97% as strong as the strongest, so a small error could make them change places.", "The Born charges, as means over directions and each element's atoms, are 2.80 for Sr, 2.53 for Br and −1.31 for O. A line's dipole needn't follow from the mean Born charges, since their principal values run from 1.50 to 3.15 for Br and from −2.37 to −0.70 for O.", "The polar mode at 8 cm⁻¹ is so soft that a small error in the forces would move it far.", "The lowest vibration at Γ, at 8 cm⁻¹, is too near zero to tell whether the crystal would distort.", "The stiffness against its softest strain is too small, or too uncertain, to tell whether the structure is mechanically stable."]}, "run_times": {"this_property": ["r²SCAN DFPT Γ-point phonons, permittivity and Born charges with their ground state (18 atoms, 36 k-points, further k-points of its own for the field's response): 44 s on 16 vCPUs (AMD EPYC)."]}}